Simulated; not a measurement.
{"formula": "Mg3B7O13Br", "space_group": "F-43c", "property": "band gap", "method": {"name": "HSE06, without phonons or spin–orbit coupling, but for the values that name the coupling", "program": "dft"}, "notes": ["Coordinates of k are in the reciprocal axes of the conventional cell."], "structure": {"cell": {"a": 12.076}, "sites": [["Mg", "24c", 0, 0.25, 0.25], ["B", "24d", 0.25, 0, 0], ["B", "32e", 0.0803, 0.0803, 0.0803], ["O", "8a", 0, 0, 0], ["O", "96h", 0.0199, 0.0978, 0.1806], ["Br", "8b", 0.25, 0.25, 0.25]], "relaxed_in": "r²SCAN", "starting_structure": "a calculated one from the Materials Project"}, "values": {"band_gap_eV": 7.91, "gap_type": "direct", "valence_top_at": "Γ", "conduction_bottom_at": "Γ", "least_direct_gap_eV": 7.91, "band_gap_with_spin_orbit_eV": 7.9}, "ground_state": {"method": "r²SCAN", "program": "dft", "energy_above_hull_meV_per_atom": 0, "band_gap_eV": 6.96, "magnetic_order": "none"}, "notes_on_the_results": {"notes": ["The valence bands are as high at a point near k = (0.2, 0.2, 0.07), to within 0.01 eV.", "The gap with spin–orbit coupling is HSE06's, less the 0.01 eV that the coupling takes from the gap in r²SCAN on this structure."], "on_the_method": {"known_error": "In our tests on 19 crystals other than halides to which it gave over 6 eV, HSE06 missed the measured gap, mostly an edge of absorption, by 0.65 eV on average, and was usually too narrow."}}, "run_times": {"this_property": ["HSE06 single point with band energies (48 atoms, 16 k-points, bands at 3 k-points): 75 s on 16 vCPUs (Intel Xeon).", "r²SCAN+SOC single point with band energies (48 atoms, 3×3×3 k-mesh, with a search for the band edges over many further k-points): 80 s on 16 vCPUs (Intel Xeon).", "Together these used 41 vCPU-minutes.", "Of these, the runs added for a study of the band edges with spin–orbit coupling (methods run: r²SCAN+SOC) used 21 vCPU-minutes.", "A calculation may also rest on runs that weren't added for it."]}}